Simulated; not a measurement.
{"molecule": "NiCp(allyl)", "what": "The cross section and rate for the ionisation of (allyl)(cyclopentadienyl)nickel by electrons, with its polarisability, in the gas", "formula": "C8H10Ni", "ligands": {"Cp": "cyclopentadienyl", "allyl": "allyl"}, "about": "Each species is calculated as one molecule in vacuum, in its lowest form found. Molecules are chosen to fill series, and some have never been made.", "series": ["The ions of MCp(allyl), in the gas", "The ions of Ni(allyl)X, in the gas", "The ions of NiCpX, in the gas", "The ions of NiCp₂₋ₙ(allyl)ₙ, in the gas"], "method": {"structure": "The lowest form found of the neutral, a singlet, from starts that the learned potential OrbMol-v2 proposed. It was relaxed in ωB97X-D3(BJ), in PySCF.", "cross_section": "The binary-encounter-Bethe (BEB) model of Kim and Rudd (Phys. Rev. A 50, 3954), a formula with no fitted constant, on the binding and kinetic energies of Hartree–Fock orbitals from PySCF 2.15.1. Those are in def2-TZVP. The level with the largest share (61%) of the orbital that ωB97X-D3(BJ)'s ion lacks is moved to ωB97M-V's vertical ionisation energy, as is any that lies above that, and the others keep Hartree–Fock's energies, which are often too deep. The rates depend strongly on those levels, so they're rougher than the peak. It's the total over all the ions that a collision gives, but leaves out excitation followed by autoionisation. Orbitals of like energies are listed together. Atoms beyond Ne have that basis uncontracted, and SBKJC core potentials, after Huo and Kim (Chem. Phys. Lett. 319, 576). Ionisation from those cores is left out.", "on_G₀W₀'s_levels": "The same sum, on ωB97X-D3(BJ)'s orbitals in that basis, with their binding energies from PySCF's G₀W₀ (density-fitted, by analytic continuation), and with no level moved. Each estimates a band of the photoelectron spectrum, without spin–orbit coupling, though beyond about 20 eV a real band often breaks up into satellites. Levels that DFT puts deeper than 40 eV only keep DFT's energies, and are marked so. A level's make-up is Löwdin's, in the free atoms' orbitals.", "dipole_and_polarisability": "ωB97M-V without its VV10 term, in PySCF, with all electrons in x2c-TZVPPall and diffuse functions. The polarisability is the electronic part alone, from the dipole in small static fields."}, "checks_against_measurements": ["On 1 measured peak cross section of a transition metal's compound, BEB on Hartree–Fock's levels is off by 0.30 Å² (2.0%), but that is too few to judge. BEB on G₀W₀'s levels is off by 9.7%.", "The rates, and the cross sections away from the peak, aren't checked.", "On 23 measured first photoelectron bands of transition metals' compounds (mostly closed shells), G₀W₀ is off by a mean of 0.25 eV (2.6%) and at most 0.7 eV, which passes the limit of 5% that was set beforehand. Their deeper levels aren't checked.", "On 16 measured polarisabilities (of hydrides, halides, three metallocenes and OsO4), ωB97M-V is off by a mean of 0.31 Å³ (3.6%), which passes the limit of 6% that was set beforehand, as do its trends. It had no case like this one, so this counts as unchecked."], "doubts": ["Some of these results are doubtful; see the notes after them."], "vertical_ionisation_energy_eV": {"ωB97M-V": 6.94, "PBE0-D3(BJ)": 6.81, "r²SCAN-D4": 6.8, "B2GP-PLYP-D3(BJ)": 7.87}, "Hartree–Fock_orbitals_[binding_eV,kinetic_eV,electrons]": [[8.2, 45.5, 2, "moved to the ionisation energy"], [8.9, 33.6, 2], [9.3, 59.6, 2], [11.9, 38.7, 2], [13.4, 149.0, 2], [13.8, 120.8, 2], [13.9, 96.8, 2], [14.1, 33.3, 2], [14.4, 69.2, 2], [14.6, 42.8, 2], [14.7, 133.9, 2], [14.8, 35.8, 2], [15.2, 73.0, 2], [15.9, 169.4, 2], [16.2, 70.6, 2], [16.2, 111.2, 2], [18.2, 58.3, 2], [19.5, 51.1, 2], [20.0, 37.6, 4], [20.9, 37.7, 2], [24.7, 38.5, 2], [26.1, 41.9, 4], [29.7, 40.6, 2], [31.9, 38.3, 2], [87.4, 126.3, 6], [133.4, 66.5, 2], [305.6, 435.9, 16]], "BEB_cross_section_Å²": {"8 eV": 0.26, "10 eV": 1.0, "12 eV": 1.99, "15 eV": 3.63, "20 eV": 7.2, "30 eV": 12.9, "50 eV": 18.3, "70 eV": 19.8, "100 eV": 19.8, "200 eV": 16.5, "500 eV": 10.2, "1000 eV": 6.34}, "its_peak": {"eV": 82, "Å²": 20.0}, "BEB_rate_coefficient_for_Maxwellian_electrons_m³_per_s": {"kT = 2 eV": {"value": 1.2e-15, "with_the_methods'_highest_and_lowest_ionisation_energies": [8.1e-16, 1.2e-15]}, "kT = 3 eV": {"value": 6.2e-15, "with_the_methods'_highest_and_lowest_ionisation_energies": [5e-15, 6.5e-15]}, "kT = 5 eV": {"value": 3.1e-14, "with_the_methods'_highest_and_lowest_ionisation_energies": [2.7e-14, 3.1e-14]}, "kT = 10 eV": {"value": 1.4e-13, "with_the_methods'_highest_and_lowest_ionisation_energies": [1.3e-13, 1.4e-13]}}, "on_G₀W₀'s_levels": {"G₀W₀_levels_[binding_eV,kinetic_eV,electrons,make-up]": [[7.0, 102.1, 2, "67% C 2p, 29% Ni 3d"], [7.9, 208.9, 2, "87% Ni 3d"], [8.2, 215.2, 2, "90% Ni 3d"], [8.5, 37.5, 2, "94% C 2p"], [9.2, 174.9, 4, "71% Ni 3d, 25% C 2p"], [9.6, 113.0, 2, "52% C 2p, 45% Ni 3d"], [11.2, 37.6, 2, "81% C 2p"], [12.9, 37.9, 4, "77% C 2p"], [13.2, 34.5, 4, "67% C 2p, 27% H 1s"], [13.6, 40.9, 4, "67% C 2p, 25% H 1s"], [13.7, 33.2, 2, "78% C 2p"], [14.6, 34.9, 2, "69% C 2p, 24% H 1s"], [16.3, 32.4, 2, "62% C 2p, 27% H 1s"], [17.3, 29.5, 2, "54% C 2p, 29% H 1s"], [17.8, 37.1, 4, "48% C 2p, 25% C 2s"], [18.6, 34.9, 2, "36% C 2p, 32% H 1s"], [21.6, 40.4, 2, "49% C 2s, 24% C 2p"], [22.3, 42.7, 4, "56% C 2s, 30% C 2p"], [25.3, 41.1, 2, "66% C 2s"], [26.8, 38.8, 2, "62% C 2s, 25% C 2p"], [73.3, 125.5, 6, "99% Ni 3p", "DFT's"], [114.2, 66.1, 2, "97% Ni 3s", "DFT's"], [279.7, 435.5, 16, "99% C 1s", "DFT's"]], "BEB_cross_section_Å²": {"8 eV": 0.122, "10 eV": 0.92, "12 eV": 2.07, "15 eV": 4.49, "20 eV": 9.29, "30 eV": 16.5, "50 eV": 22.7, "70 eV": 24.3, "100 eV": 24.1, "200 eV": 19.9, "500 eV": 12.3, "1000 eV": 7.65}, "its_peak": {"eV": 80, "Å²": 24.4}, "BEB_rate_coefficient_for_Maxwellian_electrons_m³_per_s": {"kT = 2 eV": 1.2e-15, "kT = 3 eV": 7e-15, "kT = 5 eV": 3.7e-14, "kT = 10 eV": 1.7e-13}, "agreement": "Its first level, at 7.04 eV, is 1% above ωB97M-V's vertical ionisation energy. Its peak is 22% above that on Hartree–Fock's levels, and its rate at kT = 3 eV is 12% above theirs."}, "in_ωB97M-V": {"dipole_moment_D": 0.76, "mean_polarisability_Å³": 17.1}, "atoms_in_ωB97X-D3(BJ)_Å": "Ni 0.000 0.000 0.000; C -1.050 -1.704 0.866; C -1.552 -1.315 -0.430; C -0.520 -1.498 -1.393; C 0.654 -1.856 -0.670; C 0.304 -2.037 0.718; H -1.619 -1.696 1.795; H -2.576 -1.006 -0.642; H -0.595 -1.328 -2.466; H 1.638 -2.040 -1.101; H 0.990 -2.339 1.510; C -0.782 1.809 0.200; C 0.506 1.702 0.780; C 1.544 1.240 -0.065; H -1.650 1.962 0.848; H -0.888 2.178 -0.827; H 0.628 1.693 1.868; H 1.585 1.571 -1.109; H 2.502 0.947 0.374", "notes_on_the_results": {"doubts": ["The double hybrid lies 0.93 eV outside the other functionals' range for the vertical ionisation energy. Either side may be wrong, as where one determinant describes a species badly.", "In the reference determinant of B2GP-PLYP-D3(BJ), NiCp(allyl)⁺ at the neutral's structure is a mixture of spins (⟨S²⟩ is 1.14, against 0.75 for a pure doublet), which makes B2GP-PLYP-D3(BJ) less sure."]}, "run_times": ["ωB97X-D3(BJ) relaxations of a neutral species, with its vibrations, and its single points in four functionals and with spin–orbit coupling, and its ions at that structure, its Hartree–Fock orbitals and its dipole in small fields, in PySCF (19 atoms): 1,289 s on 8 vCPUs (AMD EPYC).", "ωB97X-D3(BJ) single points of a neutral and its cation, with the neutral's Hartree–Fock orbitals and G0W0 levels, in PySCF (19 atoms): 188 s on 8 vCPUs (AMD EPYC)."]}